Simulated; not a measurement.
{"formula": "GeTeSe", "space_group": "Immm", "property": "lattice thermal conductivity", "of": {"temperature_K": 300}, "method": {"name": "the phonons' Boltzmann equation by relaxation times, with three-phonon and isotope scattering but none by electrons, and wave-like tunnelling between branches, on forces from r²SCAN+rVV10", "program": "The DFT code and phono3py 4.13, with our own scripts for the force constants", "known_error": "In our tests near 300 K, some in PBEsol, crystals that were too anharmonic for this method or had imaginary modes came out at 0.3 to 4 times the measured value."}, "notes": ["Te and Se are ordered here on sites with like surroundings, over which a real sample may mix them at random. The conductivity is the ordered model's. Scattering by disorder is left out, so the disordered alloy's may be several times lower, above all where it mixes unlike masses.", "The supercells' electrons are smeared by 0.2 eV, which weakens any anomaly that comes from the Fermi surface.", "Wavevectors q are in the reciprocal axes of the conventional cell.", "The values leave out spin–orbit coupling."], "caution": "Some of these results are doubtful; see the notes after them.", "structure": {"cell": {"a": 3.752, "b": 7.76, "c": 12.373}, "sites": [["Ge", "4i", 0, 0, 0.1351], ["Te", "4g", 0, 0.2572, 0], ["Se", "4j", 0.5, 0, 0.2585]], "relaxed_in": "r²SCAN+rVV10", "starting_structure": "a calculated one from the Alexandria database"}, "values": {"conductivity_W_per_m_K": null}, "ground_state": {"method": "r²SCAN+rVV10", "program": "dft", "energy_above_hull_meV_per_atom": 65, "magnetic_order": "none"}, "notes_on_the_results": {"notes": ["The conductivity isn't settled, since the fitted force constants give imaginary phonons, among them a long sound wave of 2i cm⁻¹ at q = (0, 2/9, 0) (in the Brillouin zone of Immm), moving the atoms mostly along a, with 46% of its kinetic energy on Te, 28% on Se and 26% on Ge, which may be the fit's error or a real instability.", "With the imaginary modes simply left out, phono3py gives 3.0 W/(m K) at 300 K, as a mean over directions, with principal values from 1.2 to 6.7. That is by relaxation times and tunnelling, and without four-phonon scattering. It may be far off, and counts as no value. In our test in DFT, five real crystals with modes of up to 110i cm⁻¹ came out at 0.3 to 1.9 times their measured conductivities.", "In r²SCAN+rVV10 the crystal has no gap, or one of under 0.1 eV. Heat that electrons carry, which is most of a good metal's, is left out, and so is their scattering of phonons. In our test, InAs, InSb and black phosphorus, whose calculated gaps are under 0.1 eV, came within 13% of their measured conductivities. Cu, TiC and θ-TaN came within 15% of the lattice's part in published calculations that have that scattering, but W was 4 times as high. Al was about 2 to 3.5 times as high as published even without it. TiN, HfN, TaC and NbC, which were checked for their high values, were 4 to 9 times as high as published lattice parts.", "In its harmonic spectrum, by frozen waves, a mode at Γ or on the zone's boundary is too soft, beside the calculation's noise, to be sure of its frequency or that it's real."]}, "run_times": {"this_property": ["Drawing of randomly displaced supercells: 1 s on 4 vCPUs (Intel Xeon).", "r²SCAN+rVV10 single point, 160 runs: from 7 s (18 atoms, 36 k-points) to 50 s (24 atoms, 28 k-points) on 16 vCPUs, summing to 48 min.", "phono3py, harmonic phonons, after a fit of force constants to given forces (6 atoms, 2,394 q-points): 19 s on 16 vCPUs (AMD EPYC).", "phono3py, phonon Boltzmann transport by relaxation times with three-phonon scattering, after a fit of force constants to given forces (6 atoms, 2,394 q-points): 3.1 min on 16 vCPUs (AMD EPYC).", "Together these used 14 vCPU-hours."]}}